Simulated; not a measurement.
{"formula": "HgIn2Cl2", "space_group": "P2_1/m", "property": "relaxed structure and formation energy", "method": {"name": "r²SCAN+rVV10", "program": "dft"}, "notes": ["The values with spin–orbit coupling rest on a further run, with no atom moved. All the others leave it out.", "The hull is built from a list of measured and predicted phases of these elements, in the same method. Most of those were relaxed by a learned potential and then loosely by DFT, which in a few left the potential's cell as it was.", "The states at the Fermi level are averaged over about 0.1 eV.", "A label such as In1 counts that element's sites, in the structure's order.", "The formation energy is relative to solid Hg, fcc In and Cl₂ molecules.", "Our list of phases has no other structure of this formula, so none was compared."], "caution": "Some of these results are doubtful; see the notes after them.", "structure": {"cell": {"a": 5.815, "b": 3.979, "c": 12.218, "beta": 97.44}, "sites": [["Hg", "2e", 0.1709, 0.25, 0.4692], ["In", "2e", 0.5757, 0.25, 0.6709], ["In", "2e", 0.8502, 0.25, 0.0774], ["Cl", "2e", 0.0778, 0.25, 0.7553], ["Cl", "2e", 0.3993, 0.25, 0.1608]], "relaxed_in": "r²SCAN+rVV10", "before_relaxation": {"source": "a calculated one from the Alexandria database", "space_group": "P2_1/m", "cell": {"a": 6.114, "b": 4.366, "c": 12.463, "beta": 94.31}, "sites": [["Hg", "2e", 0.1997, 0.25, 0.4827], ["In", "2e", 0.6164, 0.25, 0.7034], ["In", "2e", 0.8479, 0.25, 0.0765], ["Cl", "2e", 0.0964, 0.25, 0.7654], ["Cl", "2e", 0.3914, 0.25, 0.1404]]}}, "values": {"formation_energy_eV_per_atom": -0.757, "energy_above_hull_meV_per_atom": 57, "cohesive_energy_eV_per_atom": 2.49, "band_gap_eV": 0.0, "states_at_fermi_level_per_eV_per_atom": 0.14, "unenhanced_sommerfeld_coefficient_mJ_per_K2_per_mol_of_atoms": 0.32, "density_g_per_cm3": 5.94, "volume_Å3_per_atom": 28.03, "magnetic_order": "none", "formation_energy_with_spin_orbit_eV_per_atom": -0.748, "band_gap_with_spin_orbit_eV": 0.0, "states_at_fermi_level_with_spin_orbit_per_eV_per_atom": 0.14, "dimensions_of_bonding": 3, "is_polar": false, "nearest_neighbours_Å": {"In–Cl": 2.84, "Hg–Hg": 2.98}, "neighbours": {"Hg": "2 Hg at 2.98 Å and 3 In (2 at 3.12 and 1 at 3.18 Å)", "In1": "4 Cl (2 at 2.85, 1 at 2.97 and 1 at 3.20 Å) and 3 Hg (2 at 3.12 and 1 at 3.18 Å) [InCl₄, all to one side, with angles of 74, 78, 88 and 141°]", "In2": "4 Cl (2 at 2.84, 1 at 2.93 and 1 at 3.22 Å) and 2 In at 3.38 Å [InCl₄, all to one side, with angles of 74, 79, 89 and 142°; 2 more Cl at 3.67 Å]", "Cl1": "4 In (2 at 2.84, 1 at 2.97 and 1 at 3.20 Å)", "Cl2": "4 In (2 at 2.85, 1 at 2.93 and 1 at 3.22 Å)"}, "lowest_mixture_of_other_formulas": [{"formula": "In7Cl9", "space_group": "Pa-3", "share_of_atoms": 0.711, "formation_energy_eV_per_atom": -1.137, "structure_is_from": "the Materials Project"}, {"formula": "HgIn", "space_group": "R-3m", "share_of_atoms": 0.162, "formation_energy_eV_per_atom": -0.027, "structure_is_from": "the Materials Project"}, {"formula": "Hg15In", "space_group": "P4/mmm", "share_of_atoms": 0.127, "formation_energy_eV_per_atom": -0.006, "structure_is_by_analogy": true}], "energy_above_that_mixture_meV_per_atom": 57}, "notes_on_the_results": {"notes": ["DFT reaches this structure both by itself and after a learned potential has taken the relaxation's first steps. No distortion of lower symmetry was looked for, except any that an order of spins or orbitals brings, so the crystal may be unstable against one.", "The crystal's relaxation moved far from the starting structure.", "Through its 4 Cl, each In shares edges with 4 In, and corners with 4 In (In–Cl–In 88 to 142°). That count leaves out Hg.", "No lower state came from starting with parallel spins.", "Its electrons could fill whole bands, but these overlap the next by at least 0.94 eV."], "on_the_method": {"known_error": "On compounds with a large volume per atom in our tests, it missed measured formation enthalpies by 0.06 eV per atom and volumes by 1.7% on average. Its competing phases and elements may have used any of our builds. Put on one zero, their energies agreed within 0.13 meV per atom in nine of ten, but about one magnetic run in fifty ended in another state."}}, "run_times": {"relaxation_and_ground_state": ["The learned potential PET-MAD, first guess at the structure, which DFT may not use (10 atoms): 13 s on 4 vCPUs (AMD EPYC).", "r²SCAN+rVV10 single point, 4 runs (10 atoms): from 20 s (120 k-points, light settings) to 26 s (32 k-points, spin-polarised) on 4 vCPUs (Intel Xeon), summing to 91 s.", "r²SCAN+rVV10 single point, 5 runs (10 atoms): from 5 s to 10 s (both of those: 120 k-points, spin-polarised, light settings) on 16 vCPUs (AMD EPYC), summing to 35 s.", "r²SCAN+rVV10 relaxation, 5 runs (10 atoms): from 8 s (60 k-points, 6 steps) to 33 s (288 k-points, 10 steps) on 16 vCPUs (AMD EPYC), summing to 93 s.", "r²SCAN+rVV10 relaxation (10 atoms, 24 k-points, 8 steps): 29 s on 4 vCPUs (Intel Xeon).", "r²SCAN+rVV10 single point with band energies (10 atoms, 168 k-points, bands at 255 k-points): 14 s on 16 vCPUs (AMD EPYC).", "r²SCAN+rVV10 single point with density of states (10 atoms, 70 k-points, 560-point k-mesh for the density of states): 10 s on 16 vCPUs (AMD EPYC).", "r²SCAN+rVV10+SOC single point with density of states (10 atoms, 70 k-points, 560-point k-mesh for the density of states): 29 s on 16 vCPUs (Intel Xeon).", "Together these used 57 vCPU-minutes."]}}